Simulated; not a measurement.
{"material": "amorphous B₃₉N₂₇H₂₃Si₁₁ at 2.801 g/cm³", "nominal_atomic_percent": {"B": 39.0, "H": 23.0, "N": 27.0, "Si": 11.0}, "how_its_cells_were_made": "Learned potentials (NEPs) cooled 6 melts of about 120 atoms (starting temperature 3600 to 4000 K) at 8.3 to 130 K/ps, at the stated density. Of several coolings of each, the amorphous one of lowest energy was annealed by the learned potential PET-MAD. The amorphous ones were 6 from NEP89. VASP, in r²SCAN+rVV10 without spin, then relaxed each glass's atoms at 0 K. Springs hindered gas molecules from forming while it was hot, and where there is Si they also hinder any O from bonding to C or H. The density is an input. So fast a quench leaves far more dangling bonds than a real film has, and the composition may really crystallise or unmix.", "cells": 6, "density": {"method": "It's an input.", "g_per_cm3": 2.8}, "pressure": {"method": "The static pressure at that density, in r²SCAN+rVV10 by our DFT code.", "known_error": "It was within 1.5 GPa of VASP's in 19 films. It depends on the quench, and isn't a prediction of a deposited film's stress.", "caution": "Some of these results are doubtful; see the notes after them.", "gpa": 16.0, "notes_on_the_results": {"caution": ["At this density the quenched network is strongly compressed, so the values below aren't those of a film that is free of stress."]}}, "thermal_conductivity": {"method": "Calculated by the harmonic theory of Allen and Feldman, in r²SCAN+rVV10 without spin, by our plane-wave PAW DFT code. That relaxed each cell's atoms again at its volume, to 0.003 eV/Å, and found its force constants by perturbation theory, at 500 eV and the k-point (¼, ¼, ¼). They were interpolated to 4×4×4 wavevectors, with the long-ranged forces of the Born charges. A mode's diffusivity sums its couplings to the others by the heat flux, and we gave that sum's delta function a Gaussian's standard deviation of 2.1 to 2.3 meV, which is four spacings of the lower half of the modes. The modes have Bose–Einstein statistics, and the structure is frozen at every temperature. Anharmonicity, the long free paths of sound waves, any electrons' heat and a film's interfaces are left out.", "known_error": "It failed its check, and can read far too low. For 17 films of silicon nitride, silicon and carbon at room temperature, it gave a median 0.7 of the measured value, and 0.4 to 1.0 for eight in ten. It told them apart no better than one constant does. Hydrogenated silicon came out at a third of the measured value, and a bulk diamond-like carbon at under a tenth. Three carbon films read 0.8 to 1.5 at room temperature, and 0.4 to 0.9 at 100 K.", "numerical_tests": "In tests on ten networks' cells, more k-points moved the value at 300 K by 1% or less, and the Born charges' forces by up to 3%. Twice the atoms raised silicon's by 11%. VASP's force constants, with our own sum, agreed within about 1% in one cell.", "cautions": ["Some of these results are doubtful; see the notes after them."], "at_300_k_w_per_m_k": 1.4, "its_standard_error_over_the_cells": 0.03, "by_cell_at_300_k_w_per_m_k": {"1": 1.42, "2": 1.32, "3": 1.5, "4": 1.34, "5": 1.41, "6": 1.38}, "thermal_diffusivity_at_300_k_mm2_per_s": 0.575, "by_temperature_w_per_m_k": {"100 K": 0.439, "150 K": 0.746, "200 K": 1.01, "250 K": 1.22, "300 K": 1.4, "400 K": 1.64, "500 K": 1.79, "600 K": 1.89}, "notes_on_the_results": {"cautions": ["In cells 3, 4, 5 and 6, halving or doubling the Gaussian changes the value at 300 K by 10 to 13%.", "In every cell, halving or doubling the Gaussian changes the value at 100 K by 21 to 34%."]}}, "minimum_thermal_conductivity": {"method": "Cahill and Pohl's formula, for comparison, with the speeds of sound from Voigt's averages of VASP's r²SCAN+rVV10 elastic constants. For those a learned potential proposed how the ions follow a strain.", "known_error": "For 17 films, the value at 300 K was a median 0.75 of the measured one, and 0.55 to 1.5 for eight in ten. It told them apart no better than one constant does.", "longitudinal_and_transverse_speeds_km_per_s": [12.1, 7.08], "at_300_k_w_per_m_k": 2.0, "at_high_temperature_w_per_m_k": 4.1}, "thermodynamics": {"method": "Our harmonic sums over the same r²SCAN+rVV10 modes of our DFT code, at constant volume.", "known_error": "They weren't checked against measurements. They leave out anharmonicity, expansion, the glass transition and the configurational entropy.", "heat_capacity_j_per_g_k": {"100 K": 0.142, "150 K": 0.312, "200 K": 0.501, "250 K": 0.69, "300 K": 0.867, "400 K": 1.16, "500 K": 1.38, "600 K": 1.54}, "vibrational_entropy_at_300_k_j_per_k_and_mole_of_atoms": 6.04, "zero_point_energy_mev_per_atom": 168.0}, "vibrations": {"method": "Our sums over the same harmonic r²SCAN+rVV10 modes and Allen–Feldman diffusivities of our DFT code, with the cells pooled. A participation ratio is 1 where all atoms share a mode's energy equally.", "known_error": "They weren't checked against measurements. In four cells of various glasses, VASP's wavenumbers agreed within about 5 cm⁻¹ (root mean square). So small a cell describes the lowest band poorly, and overstates a localised mode's participation ratio.", "columns": ["per cent of the modes", "their mean diffusivity in mm²/s", "per cent of the conductivity at 300 K", "their mean participation ratio at Γ", "per cent of the infrared intensity at Γ, by the Born charges of every cell"], "by_wavenumber_per_cm": {"0 to 200": [3.0, 1.797, 22.6, 0.2, 0.9], "200 to 400": [13.9, 0.735, 38.0, 0.32, 4.4], "400 to 600": [16.5, 0.501, 23.5, 0.39, 7.0], "600 to 800": [16.4, 0.321, 10.0, 0.35, 10.5], "800 to 1000": [17.7, 0.206, 4.2, 0.29, 21.3], "1000 to 1200": [14.9, 0.135, 1.3, 0.2, 21.4], "1200 to 1400": [7.8, 0.094, 0.3, 0.11, 12.9], "1400 to 1600": [1.7, 0.012, 0.0, 0.02, 2.3], "1600 to 1800": [0.6, 0.003, 0.0, 0.01, 1.2], "1800 to 2000": [0.5, 0.004, 0.0, 0.01, 1.8], "2000 to 2200": [0.8, 0.008, 0.0, 0.01, 3.1], "2200 to 2400": [1.2, 0.005, 0.0, 0.01, 2.9], "2400 to 2600": [1.2, 0.005, 0.0, 0.01, 3.5], "2600 to 2800": [1.7, 0.001, 0.0, 0.01, 1.7], "2800 to 3000": [0.3, 0.001, 0.0, 0.01, 0.5], "3000 to 3200": [0.4, 0.003, 0.0, 0.01, 2.0], "3200 to 3400": [1.0, 0.001, 0.0, 0.01, 1.9], "3400 to 3600": [0.4, 0.0, 0.0, 0.01, 0.5]}}, "dielectric_response": {"method": "Perturbation theory in r²SCAN+rVV10 by our DFT code, on a shifted 2×2×2 mesh, with the ions' part from the harmonic modes at Γ. One soft mode can dominate that part in a cell, so these are medians over every cell.", "known_error": "These weren't checked against measurements, and defect levels in a quenched cell's gap can inflate them. In 16 cells the electronic constant was a median 7% above that of a method in VASP, and the static one 11%.", "electronic_dielectric_constant": 6.97, "static_dielectric_constant": 11.8, "mean_born_charges_e": {"B": 0.95, "H": -0.22, "N": -2.39, "Si": 2.9}}, "run_times": ["r²SCAN+rVV10 relaxation, perturbation theory with a field and Allen–Feldman sums in our DFT code, 6 runs (117 to 121 atoms): 425 to 558 s each on 16 vCPUs (AMD EPYC)."]}